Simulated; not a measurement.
{"material": "amorphous Zr₇₂Ni₂₂Mo₆", "family": "amorphous metals", "design": {"base": "Zr", "second": "Ni", "second_percent": 22, "third": "Mo", "third_percent": 6, "fourth": null, "fourth_percent": 0}, "nominal_atomic_percent": {"Mo": 6.0, "Ni": 22.0, "Zr": 72.0}, "method": "One cell of this glass, which learned potentials quenched from the melt and DFT then relaxed. One cell's values scatter about the glass's. So fast a quench leaves more disorder than a real glass has, and the composition may really crystallise or unmix. VASP then calculated the cells in r²SCAN at one k-point, without spin. A cell counts as relaxed if no force is over 0.15 eV/Å. For the moduli, our DFT code relaxed the atoms of this cell further, to a tolerance of 0.01 eV/Å, in r²SCAN at one k-point, at VASP's volume and with spin treated as in VASP. Atoms moved by up to 0.72 Å, so the moduli are of a slightly different structure from the other values'. Our DFT code then relaxed the atoms again under each of six strains, at ±1%. A cell gives no moduli if an atom then moves by over 0.15 Å. One k-point is coarse for a metal, so a finer mesh could move the moduli either way. The moduli are Voigt's averages, an upper bound. Neighbours are counted within the mean of their solid-angle shells, and their means are over the atoms. The mean bond length averages each kind of bond's median. The formation energy is from the elements' crystals and molecules, whose runs had their own cutoff and k-meshes, with no correction.", "check_against_measurements": {"summary": "Against measurements on amorphous metals, this method's mean error, and its root-mean-square error in a change, were: density 3% high and 9% (31 cases); Young's modulus 9% low and 17% (58 cases, and 2 with no value). Over amorphous materials of all sorts, they were 1% high and 2% for 50 bond lengths, and 1% high and 13% for 53 coordination numbers. No formation energy or thermal conductivity was compared. Magnetisations were compared almost only for alloys rich in Fe, Co and Ni. The spins start parallel, so a dilute alloy can keep a moment here and really be no ferromagnet, as Co₄₅Y₅₅ did, with 0.12 T. Moduli for which DFT relaxed the atoms under strain, as here, weren't compared with measurements. In those that were, a learned potential proposed how the atoms shift, which relaxes them less fully, and so gives stiffer values. So this record's method is probably further below measured moduli, on average, than that comparison shows.", "properties": {"density": {"bar": "missed, with an error in a change of 9%, against a bar of 5.5% and 80% for predicting no change", "least_change_taken_as_resolved": "10%"}, "Young's modulus": {"bar": "unchecked", "least_change_taken_as_resolved": "22%"}}}, "atoms_in_the_cell": {"Mo": 6, "Ni": 22, "Zr": 72}, "density_g_per_cm3": 7.032, "youngs_modulus_gpa": 53.085, "mean_coordination": 12.32, "mean_bond_length_angstrom": 3.058, "formation_energy_ev_per_atom": -0.077, "bulk_modulus_gpa": 106.575, "shear_modulus_gpa": 18.732, "failures": [], "structure_from_the_learned_potential": {"cubic_cell_side_angstrom": 12.579, "positions_angstrom": {"Mo": [[11.589, 5.244, 0.581], [8.502, 9.194, 11.845], [4.581, 3.232, 11.941], [3.506, 5.196, 7.291], [9.335, 5.603, 8.997], [5.29, 7.897, 2.599]], "Ni": [[7.11, 6.214, 0.589], [9.201, 1.116, 5.891], [3.84, 9.478, 9.834], [1.733, 0.88, 8.336], [12.317, 3.373, 2.339], [3.359, 11.781, 5.005], [12.171, 4.004, 5.941], [7.407, 10.919, 3.519], [0.9, 7.424, 2.612], [3.137, 8.304, 7.439], [7.94, 0.846, 12.461], [3.061, 7.506, 11.396], [3.119, 1.36, 3.739], [2.278, 11.714, 9.946], [5.229, 11.945, 6.733], [9.561, 9.708, 3.819], [7.044, 12.038, 8.579], [9.604, 7.129, 3.883], [7.75, 3.322, 8.868], [11.232, 12.283, 1.026], [6.955, 8.029, 7.068], [7.403, 0.6, 2.209]], "Zr": [[4.587, 0.002, 9.17], [4.663, 3.138, 2.582], [9.835, 1.862, 1.466], [7.059, 3.372, 0.725], [3.718, 10.957, 11.981], [5.215, 0.763, 0.623], [1.623, 6.425, 5.813], [7.771, 2.654, 3.911], [4.57, 5.747, 0.599], [0.078, 10.262, 2.163], [5.687, 8.321, 11.9], [11.855, 4.983, 10.177], [10.962, 7.78, 1.71], [9.415, 4.926, 2.2], [6.787, 1.731, 7.016], [7.988, 8.207, 1.801], [9.004, 5.24, 5.37], [4.63, 6.847, 9.27], [12.004, 1.953, 9.565], [4.956, 3.75, 5.359], [9.457, 6.423, 11.861], [7.773, 7.642, 9.55], [6.575, 5.571, 3.267], [2.887, 11.662, 2.446], [9.173, 10.342, 9.108], [5.687, 9.768, 8.19], [1.703, 3.368, 4.384], [5.765, 10.464, 1.626], [3.458, 6.033, 3.482], [1.551, 6.823, 8.906], [7.472, 8.368, 4.601], [9.509, 8.181, 6.824], [11.608, 6.116, 7.144], [0.767, 11.49, 5.001], [2.478, 4.738, 10.905], [6.733, 1.735, 10.457], [2.433, 2.122, 1.103], [12.366, 2.581, 12.386], [10.673, 11.091, 6.4], [0.797, 12.199, 12.27], [4.83, 7.116, 5.899], [9.423, 0.702, 8.438], [11.181, 9.874, 11.893], [12.002, 5.557, 3.762], [9.771, 12.331, 3.785], [9.484, 3.239, 11.01], [1.331, 9.444, 10.363], [11.101, 7.963, 9.576], [5.032, 9.997, 4.878], [0.186, 0.903, 2.755], [10.749, 2.688, 4.378], [4.589, 3.313, 8.816], [3.327, 1.338, 6.434], [6.818, 5.29, 7.503], [5.673, 0.409, 4.171], [6.84, 11.221, 11.171], [1.381, 3.696, 7.878], [7.774, 11.211, 6.142], [1.603, 5.115, 1.405], [11.726, 8.597, 4.604], [2.261, 8.972, 4.385], [12.248, 11.572, 9.037], [0.216, 9.039, 7.209], [2.496, 1.681, 10.684], [10.115, 0.108, 11.274], [2.959, 8.525, 1.291], [8.983, 11.102, 1.233], [2.681, 10.787, 7.418], [10.005, 3.414, 7.582], [12.325, 1.254, 6.61], [6.665, 4.976, 10.733], [0.484, 7.282, 12.119]]}}, "structure_relaxed_by_dft": {"cubic_cell_side_angstrom": 12.582, "positions_angstrom": {"Mo": [[11.592, 5.172, 0.343], [8.453, 9.151, 11.84], [4.588, 3.304, 11.996], [3.508, 5.163, 7.132], [9.342, 5.654, 8.934], [5.222, 7.864, 2.636]], "Ni": [[7.037, 6.165, 0.711], [9.11, 1.199, 5.917], [3.795, 9.445, 9.829], [1.763, 0.841, 8.381], [12.291, 3.382, 2.238], [3.37, 11.77, 5.005], [12.18, 4.012, 6.016], [7.38, 10.983, 3.522], [0.926, 7.4, 2.661], [3.167, 8.312, 7.386], [7.988, 0.887, 12.444], [3.067, 7.507, 11.389], [3.165, 1.345, 3.706], [2.251, 11.676, 9.958], [5.217, 11.953, 6.775], [9.669, 9.85, 3.874], [7.04, 12.044, 8.605], [9.571, 7.161, 3.814], [7.781, 3.368, 8.818], [11.202, 12.237, 1.022], [6.952, 8.096, 6.996], [7.385, 0.708, 2.21]], "Zr": [[4.614, 12.519, 9.221], [4.686, 3.176, 2.572], [9.913, 1.937, 1.428], [7.154, 3.446, 0.715], [3.785, 11.013, 11.99], [5.297, 0.773, 0.653], [1.601, 6.501, 5.848], [7.8, 2.732, 3.88], [4.48, 5.841, 0.556], [0.008, 10.236, 2.219], [5.688, 8.317, 11.882], [11.839, 4.968, 10.057], [11.043, 7.677, 1.653], [9.452, 4.953, 2.211], [6.745, 1.749, 7.089], [8.025, 8.172, 1.765], [9.087, 5.245, 5.358], [4.611, 6.817, 9.293], [12.035, 1.841, 9.549], [5.039, 3.702, 5.337], [9.356, 6.341, 11.859], [7.734, 7.611, 9.498], [6.613, 5.672, 3.404], [2.836, 11.667, 2.446], [9.159, 10.307, 9.157], [5.686, 9.744, 8.264], [1.757, 3.268, 4.484], [5.716, 10.369, 1.677], [3.348, 6.037, 3.492], [1.594, 6.815, 8.902], [7.553, 8.524, 4.552], [9.52, 8.168, 6.841], [11.622, 6.168, 7.142], [0.768, 11.558, 4.982], [2.392, 4.67, 10.931], [6.649, 1.822, 10.486], [2.459, 2.022, 1.064], [12.427, 2.558, 12.274], [10.66, 11.116, 6.375], [0.789, 12.171, 12.26], [4.851, 7.12, 5.857], [9.345, 0.679, 8.476], [11.123, 9.845, 11.886], [12.082, 5.444, 3.793], [9.651, 12.474, 3.769], [9.494, 3.19, 10.927], [1.341, 9.402, 10.468], [11.082, 7.947, 9.62], [5.043, 10.03, 4.984], [0.155, 0.935, 2.684], [10.814, 2.639, 4.398], [4.574, 3.41, 8.775], [3.347, 1.308, 6.484], [6.787, 5.332, 7.477], [5.69, 0.463, 4.217], [6.895, 11.279, 11.19], [1.416, 3.657, 7.892], [7.761, 11.274, 6.175], [1.61, 4.94, 1.464], [11.731, 8.459, 4.621], [2.265, 9.04, 4.422], [12.176, 11.49, 9.1], [0.168, 9.074, 7.233], [2.575, 1.658, 10.659], [10.186, 0.099, 11.304], [2.901, 8.604, 1.265], [8.901, 11.153, 1.258], [2.666, 10.794, 7.433], [10.033, 3.353, 7.542], [12.416, 1.256, 6.6], [6.595, 5.012, 10.703], [0.579, 7.156, 12.165]]}}, "run_times": ["tight r²SCAN relaxation in our DFT code, 6 runs (100 atoms): 62 to 144 s each on 16 vCPUs (AMD EPYC).", "r²SCAN relaxations in our DFT code at a strain of each sign, 28 runs (100 atoms): 96 to 355 s each on 16 vCPUs (AMD EPYC, Intel Xeon)."]}